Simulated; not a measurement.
{"formula": "InTeS", "space_group": "P2_1/c", "property": "Seebeck coefficient against doping and temperature", "of": {"carriers": "electrons"}, "method": {"name": "Boltzmann equation at a constant relaxation time, on HSE06's bands with spin–orbit coupling, as our own script fitted them to its levels and r²SCAN's", "program": "The DFT code and BoltzTraP2 26.3.1", "known_error": "In our tests on five undoped semimetals at 300 K, it had the wrong sign in two, and missed the measured coefficients by 8 to 79 μV/K, while it gave another, Fe₂VAl, a false gap of about 1 eV. In later tests with the DFT code on ScAs and WSi₂, whose bands overlap by over 1 eV, it had the right signs, and missed their small coefficients by up to 7 μV/K. In our tests on 16 doped crystals with gaps under 1 eV in r²SCAN, it missed 66 measured coefficients by 20 μV/K in the median, and nine in ten by under 70. Our checks add no k-points between the lines that a note describes, so a value can occasionally be off by several times what they show, above all where many bands cross near an edge, as in a supercell."}, "notes": ["The undoped values hang on the gap, and the coefficient above all on the assumption that electrons and holes have the same relaxation time. At 300 K they hold only for a perfect crystal, since a real one's defects can outnumber so few carriers.", "Each mass is that of one parabolic band with as many electrons and the same conductivity or Seebeck coefficient. Those are of the electrons alone, and count the undoped crystal's own among them.", "The values without an axis are for grains of all orientations side by side. In so low a symmetry the axes are the conductivity's principal ones, which are found anew at each doping and temperature.", "While one sign of carrier conducts, the coefficient depends on how the relaxation time changes with energy, and not on its length. The second set of values has scattering in proportion to the density of states, which in doped crystals missed measurements by more, nearly always falling short, and sometimes had the wrong sign.", "The highest power factor is sought among the dopings of 10¹⁷ to 10²¹ per cm³ that give the coefficient the carriers' own sign, and leave the Fermi level within 0.5 eV of the gap.", "Doping only moves the Fermi level in the static crystal's bands, which is crude at 10²¹ per cm³. Phonon drag and polarons are left out, and whether the crystal can be so doped or so heated isn't calculated."], "caution": "The crystal's structure or ground state is in some doubt; see the notes after the results.", "values": {"net_doping_per_cm3": [1e+18, 1e+19, 1e+20, 1e+21], "seebeck_coefficient_microvolt_per_K": {"300 K": [-402, -212, -75, null], "600 K": [-234, -296, -130, null], "900 K": [-42, -185, -170, null]}, "seebeck_coefficient_with_scattering_by_density_of_states_microvolt_per_K": {"300 K": [-356, -168, -50, null], "600 K": [-379, -251, -90, null], "900 K": [-259, -254, -124, null]}, "seebeck_coefficient_by_axis_microvolt_per_K": {"best conducting": {"300 K": [-396, -206, -77, null], "600 K": [-384, -299, -130, null], "900 K": [295, -306, -172, null]}, "second": {"300 K": [-405, -214, -69, null], "600 K": [-382, -295, -123, null], "900 K": [-144, -248, -163, null]}, "third": {"300 K": [-417, -227, -88, null], "600 K": [198, -290, -148, null], "900 K": [-357, 96, -182, null]}}, "conductivity_over_relaxation_time_1e18_per_ohm_m_s": {"300 K": [0.098, 0.96, 8.7, null], "600 K": [0.18, 0.91, 8.5, null], "900 K": [1.1, 1.4, 8.2, null]}, "conductivity_over_relaxation_time_by_axis_1e18_per_ohm_m_s": {"best conducting": {"300 K": [0.14, 1.4, 12, null], "600 K": [0.2, 1.3, 12, null], "900 K": [1.2, 1.6, 11, null]}, "second": {"300 K": [0.12, 1.2, 10, null], "600 K": [0.19, 1.1, 9.8, null], "900 K": [1.1, 1.5, 9.3, null]}, "third": {"300 K": [0.035, 0.36, 3.9, null], "600 K": [0.14, 0.39, 4.0, null], "900 K": [0.94, 1.1, 4.2, null]}}, "undoped_seebeck_coefficient_microvolt_per_K": {"300 K": null, "600 K": -37, "900 K": -19}, "undoped_seebeck_coefficient_with_scattering_by_density_of_states_microvolt_per_K": {"300 K": -730, "600 K": -376, "900 K": -256}, "undoped_seebeck_coefficient_by_axis_microvolt_per_K": {"best conducting": {"300 K": 690, "600 K": 418, "900 K": 313}, "second": {"300 K": null, "600 K": -186, "900 K": -123}, "third": {"300 K": null, "600 K": -477, "900 K": -364}}, "undoped_conductivity_over_relaxation_time_1e18_per_ohm_m_s": {"300 K": 0.00059, "600 K": 0.14, "900 K": 1.1}, "undoped_conductivity_over_relaxation_time_by_axis_1e18_per_ohm_m_s": {"best conducting": {"300 K": 0.00065, "600 K": 0.16, "900 K": 1.3}, "second": {"300 K": 0.0006, "600 K": 0.14, "900 K": 1.1}, "third": {"300 K": 0.00052, "600 K": 0.12, "900 K": 0.89}}, "undoped_carriers_of_each_sign_per_cm3": {"300 K": 3700000000000000.0, "600 K": 9.5e+17, "900 K": 7.6e+18}, "fermi_level_above_the_conduction_band_bottom_eV": {"300 K": [-0.06, 0.01, 0.14, null], "600 K": [-0.15, -0.05, 0.12, null], "900 K": [-0.14, -0.1, 0.1, null]}, "conductivity_mass_in_electron_masses": {"300 K": [0.29, 0.29, 0.32, null], "600 K": [0.31, 0.31, 0.33, null], "900 K": [0.33, 0.33, 0.34, null]}, "seebeck_mass_in_electron_masses": {"300 K": [0.49, 0.49, 0.56, null], "600 K": [0.52, 0.52, 0.54, null], "900 K": [0.53, 0.53, 0.54, null]}, "highest_power_factor_over_relaxation_time_1e10_W_per_m_K2_s": {"300 K": null, "600 K": 14, "900 K": 25}, "doping_at_that_power_factor_per_cm3": {"300 K": null, "600 K": 9e+19, "900 K": 2e+20}, "seebeck_coefficient_at_that_power_factor_microvolt_per_K": {"300 K": null, "600 K": -135, "900 K": -138}, "with_a_coefficient_of_at_least_100_microvolt_per_K": {"highest_power_factor_over_relaxation_time_1e10_W_per_m_K2_s": {"300 K": 5.1}, "doping_at_that_power_factor_per_cm3": {"300 K": 6e+19}, "seebeck_coefficient_at_that_power_factor_microvolt_per_K": {"300 K": -101}}, "gap_of_these_bands_eV": 0.46}, "structure": {"cell": {"a": 7.084, "b": 5.665, "c": 8.256, "beta": 90.53}, "sites": [["In", "4e", 0.1486, 0.1935, 0.3741], ["Te", "4e", 0.4785, 0.684, 0.6165], ["S", "4e", 0.0533, 0.7498, 0.8772]], "relaxed_in": "r²SCAN+rVV10", "starting_structure": "a calculated one from the Alexandria database"}, "ground_state": {"method": "r²SCAN+rVV10", "program": "dft", "energy_above_hull_meV_per_atom": 58, "magnetic_order": "none"}, "notes_on_the_results": {"notes": ["The bands are r²SCAN's, corrected by a fit to HSE06's own levels at 36 k-points. Near the edges the fit misses a point that is left out of it by about 7 meV, on average.", "The bands have a gap of 0.46 eV, against a gap of 0.13 eV in r²SCAN with spin–orbit coupling. HSE06 was made self-consistent on a thin k-mesh, which can widen a narrow gap by about 0.05 eV.", "Within 0.3 eV of their bottom, the conduction bands have minima at a point near k = (0.07, 0, 0) (2 valleys). Here k is in the reciprocal axes of the conventional cell. Valleys with a barrier of under 15 meV between them count as one. Where two bands cross, the interpolation can make the crossing look like a valley.", "The sums count the calculated bands' states within 1.2 eV of the band edges, with BoltzTraP2's limit on the Fermi function's argument (fd._FD_XMAX) set to 60. For the second set, our script finds the mean squared velocity at each energy in bins of 0.005 meV, on up to eight randomly shifted k-meshes.", "BoltzTraP2 interpolated the bands from 2,012 k-points that symmetry leaves distinct, and misses further points near the edges by about 1 meV. The crystal's lattice planes lie up to 8.3 Å apart, so each k-point near a band edge was put on a line of 12 across the zone, at right angles to those planes. As a check, the sums were repeated with lines of half as many, and with a Fourier series that is smoother from one line to the next, each time with other random shifts. That changes the given tables of Seebeck coefficients and conductivities by 4% or less, with a coefficient's size taken as at least 86 μV/K and at most 500. Any that it changes by over 5%, or doesn't give, is null, as is an axis's coefficient wherever its conductivity is. So is any mass or power factor that rests on one, or itself changes by over 10%, or whose best doping isn't settled.", "The undoped crystal's own electrons and holes change the coefficient by 10 μV/K or more up to 10¹⁸ per cm³ at 600 K and up to 10¹⁹ at 900 K, and the second set's often at heavier doping and lower temperature too. Those values hang on the gap, and on giving electrons and holes the same relaxation time.", "A Seebeck coefficient is also null where the Fermi level would lie over 0.5 eV beyond the gap, which wasn't calculated.", "The remaining notes are on the crystal's structure and ground state.", "In r²SCAN+rVV10, a gap as narrow as this crystal's is often half the real one, or less."]}, "run_times": {"this_property": ["r²SCAN single point, 2 runs (12 atoms): 8 s (36 k-points) and 20 s (120 k-points) on 4 vCPUs (AMD EPYC).", "r²SCAN single point with band energies, 3 runs (12 atoms, 72 k-points): from 8 s (bands at 35 k-points) to 17 s (bands at 141 k-points) on 16 vCPUs (AMD EPYC), summing to 33 s.", "r²SCAN single point with band energies, 3 runs (12 atoms, 72 k-points): from 14 s (bands at 10 k-points) to 20 s (bands at 25 k-points) on 4 vCPUs (AMD EPYC), summing to 50 s.", "r²SCAN+SOC single point with band energies, 12 runs (12 atoms, 60 k-points): from 18 s (bands at 6 k-points) to 1.8 min (bands at 102 k-points) on 16 vCPUs (Intel Xeon), summing to 11 min.", "Gaussian-process model of a hybrid's correction to the bands, 3 runs: 1 to 3 s each on 4 vCPUs (AMD EPYC), summing to 5 s.", "HSE06+SOC single point with band energies, 2 runs (12 atoms, 12 k-points, light settings): 3.4 min (bands at 18 k-points) and 4.0 min (bands at 12 k-points) on 16 vCPUs (Intel Xeon).", "r²SCAN+SOC single point with band energies, 13 runs (12 atoms, 60 k-points): from 44 s to 9.1 min (both of those: bands at 101 k-points) on 16 vCPUs (Intel Xeon), summing to 27 min.", "BoltzTraP2, band interpolation and Boltzmann transport, 3 runs (12 atoms, 5 bands): from 28 s to 75 s (both of those: 2,012 irreducible k-points) on 4 vCPUs (AMD EPYC), summing to 2.7 min.", "BoltzTraP2, band interpolation and search for valleys (12 atoms, 5 bands, 708 irreducible k-points): 21 s on 4 vCPUs (AMD EPYC).", "Together these used 12 vCPU-hours."]}}